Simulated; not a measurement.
{"formula": "Ru5Al4Si", "space_group": "P4/mmm", "property": "electric field gradients and quadrupole couplings", "method": {"name": "r²SCAN", "program": "dft", "known_error": "In our tests on 74 crystals, 83 quadrupole couplings of various elements lay typically 10% from the measured ones, and within 25% four times in five, though small ones can be far off."}, "notes": ["The gradients are for atoms at rest. Vzz is the tensor's principal value of largest size. A coupling is the size of eQVzz/h, for the isotope's tabulated quadrupole moment Q (Stone, IAEA, INDC(NDS)-0833, 2021). A site's number counts its element's sites in the structure's order."], "caution": "Some of these results are doubtful; see the notes after them.", "structure": {"cell": {"a": 2.96, "c": 14.882}, "sites": [["Ru", "1a", 0, 0, 0], ["Ru", "2g", 0, 0, 0.202], ["Ru", "2g", 0, 0, 0.4065], ["Al", "2h", 0.5, 0.5, 0.1004], ["Al", "2h", 0.5, 0.5, 0.3006], ["Si", "1d", 0.5, 0.5, 0.5]], "relaxed_in": "r²SCAN", "starting_structure": "a calculated one from the Alexandria database"}, "values": {"sites": {"Ru1": {"Vzz_1e21_V_per_m2": 0.84, "asymmetry": 0.0, "isotope": "101Ru", "quadrupole_coupling_size_MHz": 9.32, "highest_NQR_line_MHz": 2.79}, "Ru2": {"Vzz_1e21_V_per_m2": 1.19, "asymmetry": 0.0, "isotope": "101Ru", "quadrupole_coupling_size_MHz": 13.2, "highest_NQR_line_MHz": 3.97}, "Ru3": {"Vzz_1e21_V_per_m2": -1.92, "asymmetry": 0.0, "isotope": "101Ru", "quadrupole_coupling_size_MHz": 21.3, "highest_NQR_line_MHz": 6.4}, "Al1": {"Vzz_1e21_V_per_m2": -0.01}, "Al2": {"Vzz_1e21_V_per_m2": 0.35, "asymmetry": 0.0, "Vzz_axis": "along c", "isotope": "27Al", "quadrupole_coupling_size_MHz": 1.25, "highest_NQR_line_MHz": 0.376}, "Si": {"Vzz_1e21_V_per_m2": -0.64, "asymmetry": 0.0}}}, "ground_state": {"method": "r²SCAN", "program": "dft", "energy_above_hull_meV_per_atom": 13, "magnetic_order": "none"}, "notes_on_the_results": {"notes": ["At Al1, a coarser mesh of k-points changes the gradient by 247%.", "By Löwdin's projections, Al1's p orbital along the axis of Vzz holds 0.71 electrons, and the two across it 0.71 each on average; Al2's p orbital along the axis of Vzz holds 0.70 electrons, and the two across it 0.72 each on average. These counts move charge from anions to cations, so they compare only between sites with like neighbours, and to about 0.03 electron. In our tests an imbalance of under 0.2 electron followed the gradient poorly.", "At Ru1, Ru2, Ru3 and Si, a coarser mesh of k-points may change the gradient by up to a quarter, or by 0.04 × 10²¹ V/m² where it is small.", "At Al1 the asymmetry comes out as 0.00, with Vzz along c, and 27Al's coupling and highest NQR line as 0.023 and 0.007 MHz. Only Vzz is given as a value, and it shows only that the gradient is near zero, since in a metal so small a one may be mostly the k-mesh's noise."]}, "run_times": {"this_property": ["r²SCAN single point with electric field gradients (10 atoms, 3,136 k-points): 14 s on 16 vCPUs (AMD EPYC).", "r²SCAN single point with electric field gradients (10 atoms, 1,350 k-points): 26 s on 4 vCPUs (AMD EPYC).", "r²SCAN single point (10 atoms, 676 k-points): 19 s on 4 vCPUs (AMD EPYC).", "Together these used 6.7 vCPU-minutes."]}}